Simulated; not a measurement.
{"formula": "La3SnO", "space_group": "C2/m", "property": "plasma frequency and Fermi velocity", "method": {"name": "r²SCAN+rVV10", "program": "The DFT code and BoltzTraP2 26.3.1", "known_error": "In our tests on 28 metals, its plasma frequencies missed the measured ones by 13% in the median and were mostly too high, most of all in the magnets Fe and FeSn, at 1.7 and 2.6 times the measured."}, "notes": ["BoltzTraP2 interpolated the bands from 557 irreducible k-points. The sums over the Fermi surface are at 300 K, without spin–orbit coupling. The plasma frequency is Drude's, unscreened. All electrons are taken to have one mean free path λ, which isn't calculated. Correlations that make electrons heavier are left out."], "values": {"plasma_frequency_eV": 2.66, "rms_fermi_velocity_1e5_m_per_s": 3.64, "resistivity_times_mean_free_path_1e-16_ohm_m2": 26.5, "lowest_plasma_frequency_eV": 2.43, "highest_plasma_frequency_eV": 2.96, "resistivity_times_mean_free_path_along_best_axis_1e-16_ohm_m2": 21.2, "resistivity_times_mean_free_path_along_worst_axis_1e-16_ohm_m2": 31.4}, "structure": {"cell": {"a": 12.782, "b": 5.12, "c": 9.049, "beta": 110.89}, "sites": [["La", "2a", 0, 0, 0], ["La", "2c", 0, 0, 0.5], ["La", "4i", 0.2833, 0, 0.3856], ["La", "4i", 0.2798, 0, 0.893], ["Sn", "4i", 0.4923, 0, 0.7453], ["O", "4i", 0.2, 0, 0.0962]], "relaxed_in": "r²SCAN+rVV10", "starting_structure": "a calculated one from the Alexandria database"}, "ground_state": {"method": "r²SCAN+rVV10", "program": "dft", "energy_above_hull_meV_per_atom": 67, "magnetic_order": "none"}, "notes_on_the_results": {"notes": ["The plasma frequency is 2.96 eV along b, 2.57 at 15° from c and 2.43 at 15° from the normal to the bc plane, with a root mean square of 2.66. On their own k-mesh, these sums have 0.57 states per eV and atom at the Fermi level.", "The resistivity times λ is 21.2 × 10⁻¹⁶ Ω m² along b, 29.3 at 14° from a and 31.4 at 14° from the normal to the ab plane, with a harmonic mean of 26.5.", "The remaining notes are on the crystal's structure and ground state.", "The crystal lies 67 meV per atom above another structure of this formula, one from Alexandria in space group Pm-3m."]}, "run_times": {"this_property": ["r²SCAN+rVV10 single point with band energies, 5 runs (10 atoms, 200 k-points): from 16 s (bands at 86 k-points) to 31 s (bands at 557 k-points) on 16 vCPUs (AMD EPYC), summing to 1.9 min.", "BoltzTraP2, band interpolation and Boltzmann transport, 3 runs (10 atoms, 7 bands): from 2 s (86 irreducible k-points) to 3 s (557 irreducible k-points) on 4 vCPUs (Intel Xeon), summing to 8 s.", "Together these used 31 vCPU-minutes."]}}